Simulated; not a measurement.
{"formula": "Y5Zr3Ni16As12", "space_group": "P-62m", "property": "orbital make-up of the electronic states", "method": {"name": "r²SCAN, with Löwdin's projections of the states", "program": "our DFT code", "known_error": "In our tests on 61 crystals, our DFT code and VASP agreed within 0.05 eV on a centre and 1 point on a share nine times in ten, but another choice of orbitals often changes a share by 10 to 60% of itself, and typically moves a centre by 0.1 eV, or by 0.3 for an early metal's d and 0.7 for a metal's p."}, "notes": ["Our DFT code projects the states on free atoms' orbitals, made orthogonal by Löwdin's method, and our own script averages over energy, so counts and shares are approximate.", "A shell's centre is the mean energy of the middle 80% of its filled states, over all its element's atoms, and its marks are the means around their 10% and 90% points. Its count includes its share of the bonds, so a formally empty shell has one too.", "Energies are from the Fermi level, and states are counted down to −12 eV, or −17 for Y 4d, Zr 4d, As 4s and As 4p. A shell may have gaps between its marks, so its centre is a mean and needn't be a level. Weight in a distant band can pull a mark far out, and the centre too.", "Densities of states are of both spins, and are converged to about 5%, except beside narrow peaks and in dips. Those at the Fermi level are averaged over about 0.1 eV, so beside a steep edge they take in its tail.", "The rest of the states lies in shells that aren't named, such as most elements' outer s, or in no orbital, as between the atoms. Most metals' empty p shells aren't projected on, so their neighbours' counts and shares take in part of that weight.", "The d shell of Y is wide enough to take in part of the neighbours' states, so its weight in the filled states and at the Fermi level can be too high."], "values": {"filled_shells": {"Y 4d": {"electrons_per_atom": 2.3, "centre_eV": -3.15, "lower_mark_eV": null, "upper_mark_eV": -0.6}, "Zr 4d": {"electrons_per_atom": 3.3, "centre_eV": -3.12, "lower_mark_eV": null, "upper_mark_eV": -0.6}, "Ni 3d": {"electrons_per_atom": 8.9, "centre_eV": -2.09, "lower_mark_eV": -3.9, "upper_mark_eV": -0.8}, "As 4s": {"electrons_per_atom": 1.5, "centre_eV": -12.42, "lower_mark_eV": -13.1, "upper_mark_eV": -9.5}, "As 4p": {"electrons_per_atom": 3.9, "centre_eV": -4.7, "lower_mark_eV": -6.5, "upper_mark_eV": -1.8}}, "states_at_the_fermi_level_per_eV_per_atom": 0.5, "mean_states_per_eV_per_atom_in_ranges_from_the_fermi_level": {"−1.5 to 0 eV": 0.86, "−0.3 to 0 eV": 0.46, "0 to 0.3 eV": 0.52, "0 to 1.5 eV": 0.35}, "shares_at_the_fermi_level_percent": {"Ni 3d": 57, "As 4p": 18, "Zr 4d": 11, "Y 4d": 9, "As 4s": 1, "the rest": 4}, "states_at_the_fermi_level_per_eV_per_atom_of_its_element": {"Y 4d": 0.31, "Zr 4d": 0.68, "Ni 3d": 0.64, "As 4s": 0.013, "As 4p": 0.27}}, "structure": {"cell": {"a": 12.68, "c": 3.914}, "sites": [["Y", "2c", "1/3", "2/3", 0], ["Y", "3g", 0.1857, 0, 0.5], ["Zr", "3f", 0.5671, 0, 0], ["Ni", "1a", 0, 0, 0], ["Ni", "3g", 0.7247, 0, 0.5], ["Ni", "6j", 0.1847, 0.8079, 0], ["Ni", "6k", 0.1204, 0.4855, 0.5], ["As", "3f", 0.3582, 0, 0], ["As", "3f", 0.8219, 0, 0], ["As", "6k", 0.1734, 0.6962, 0.5]], "relaxed_in": "r²SCAN", "starting_structure": "a calculated one from the Materials Project"}, "ground_state": {"method": "r²SCAN", "program": "our DFT code", "energy_above_hull_meV_per_atom": 0, "magnetic_order": "none"}, "notes_on_the_results": {"notes": ["Part of Y 4d lies far down, among the s bands, which pull its lower mark down to −9.4 eV, so that isn't given as a value.", "Part of Zr 4d lies far down, among the s bands, which pull its lower mark down to −8.1 eV, so that isn't given as a value.", "Within 1.5 eV of the Fermi level the density of states, per eV and atom and averaged over about 0.1 eV, is highest (1.77) at the lower end of that range. Within 1.5 eV of the Fermi level it is lowest (0.18) at +0.65 eV."]}, "run_times": {"this_property": ["Our DFT code, r²SCAN single point with density of states (36 atoms, 144 k-points, 612-point k-mesh for the density of states): 4.7 min on 16 vCPUs (AMD EPYC)."]}}